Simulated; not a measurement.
{"formula": "C10H10O3", "space_group": "P-1", "property": "effective masses", "method": {"name": "r²SCAN+rVV10 without spin–orbit coupling or phonons, as the bare bands' conductivity masses, averaged over each edge's carriers at 300 K", "program": "The DFT code and BoltzTraP2 26.3.1", "known_error": "We have no test on crystals of molecules or on bands as narrow as its electrons', whose masses depend strongly on the functional, and whose real carriers often hop as small polarons."}, "notes": ["A carrier's mass is the harmonic mean over directions.", "The distance to the next band is the least at one k-point, among the states within 0.1 eV of the edge.", "Coordinates of k are in the reciprocal axes of the conventional cell.", "The remaining notes are on the crystal's structure and ground state.", "In a crystal of molecules, the gap in r²SCAN+rVV10 was typically 35 to 45% narrower than by G₀W₀ in our tests."], "values": {"electron_mass_mₑ": 3.9, "electron_masses_by_direction_mₑ": {"at 33° from the normal to the bc plane": 1.9, "at 26° from [1−1−1]": 5.8, "at 18° from c": 15}, "electron_density_of_states_mass_mₑ": 4.1, "effective_density_of_conduction_states_at_300_K_per_cm3": 2.1e+20, "conduction_bottom_at": "zone-boundary point k = (0, 0.5, 0)", "distance_to_the_next_conduction_band_eV": 0.07, "hole_mass_mₑ": 2.6, "hole_masses_by_direction_mₑ": {"at 3° from the normal to the bc plane": 0.98, "at 21° from the normal to the ac plane": 8.5, "at 8° from [01−1]": "over 50"}, "hole_density_of_states_mass_mₑ": 4.4, "effective_density_of_valence_states_at_300_K_per_cm3": 2.3e+20, "valence_top_at": "zone-boundary point k = (0.5, −0.5, 0.5)", "distance_to_the_next_valence_band_eV": 0.0}, "structure": {"cell": {"a": 4.683, "b": 8.117, "c": 11.481, "alpha": 110.32, "beta": 91.41, "gamma": 96.2}, "sites": [["C", "2i", 0.0166, 0.0231, 0.2556], ["C", "2i", 0.0728, 0.1023, 0.6898], ["C", "2i", 0.1361, 0.9868, 0.854], ["C", "2i", 0.2432, 0.5031, 0.14], ["C", "2i", 0.2595, 0.1577, 0.3048], ["C", "2i", 0.3038, 0.232, 0.7412], ["C", "2i", 0.3255, 0.6762, 0.5521], ["C", "2i", 0.3653, 0.1156, 0.9066], ["C", "2i", 0.4278, 0.1887, 0.409], ["C", "2i", 0.4514, 0.2394, 0.8507], ["H", "2i", 0.0434, 0.8973, 0.3929], ["H", "2i", 0.0626, 0.4192, 0.0791], ["H", "2i", 0.0702, 0.8909, 0.8977], ["H", "2i", 0.0961, 0.4901, 0.587], ["H", "2i", 0.18, 0.5587, 0.2353], ["H", "2i", 0.3119, 0.2421, 0.2507], ["H", "2i", 0.3674, 0.3265, 0.6966], ["H", "2i", 0.3915, 0.1123, 0.4693], ["H", "2i", 0.4235, 0.4271, 0.1376], ["H", "2i", 0.482, 0.1252, 0.9919], ["O", "2i", 0.1713, 0.6535, 0.4568], ["O", "2i", 0.2732, 0.58, 0.6231], ["O", "2i", 0.3227, 0.6398, 0.0909]], "relaxed_in": "r²SCAN+rVV10", "starting_structure": "a measured one from the Crystallography Open Database"}, "ground_state": {"method": "r²SCAN+rVV10", "program": "dft", "energy_above_hull_meV_per_atom": 195, "magnetic_order": "none"}, "notes_on_the_results": {"notes": ["The remaining notes are on the crystal's structure and ground state.", "Its volume ends 9% smaller than in the measured structure from which it began. The calculation leaves out thermal and zero-point expansion."]}, "run_times": {"this_property": ["r²SCAN+rVV10 single point with band energies, 5 runs (46 atoms, 30 k-points): from 22 s (bands at 76 k-points) to 46 s (bands at 292 k-points) on 16 vCPUs (Intel Xeon), summing to 3.0 min.", "BoltzTraP2, band interpolation and Boltzmann transport (46 atoms, 4 bands, 592 irreducible k-points): 7 s on 4 vCPUs (AMD EPYC).", "Together these used 48 vCPU-minutes."]}}